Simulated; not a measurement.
{"formula": "BaSr2O", "space_group": "Fd-3m", "property": "surface energy and work function", "of": {"face": "(1 1 0)", "termination": "half a plane of Sr, with BaSrO at 1.94 Å beneath it as cut"}, "method": {"name": "r²SCAN+rVV10 on a slab", "program": "dft"}, "notes": ["The cut leaves half of one plane on each side, and a face that ends in a whole plane can have very different values.", "The cut breaks 15.9 Ba–Sr (4.60 to 4.63 Å), 2.3 Ba–Ba (4.70 Å) and 2.3 Sr–O (2.41 Å) bonds per nm², for the two new faces together.", "The slab is bare and stoichiometric. A learned potential (PET-OMat) chose its cut and starting positions, from which r²SCAN+rVV10 relaxed it.", "The remaining notes are on the crystal's structure and ground state.", "r²SCAN+rVV10 can give a metal moments that are too large, or that the real one lacks, and can choose the wrong order."], "caution": "Some of these results are doubtful; see the notes after them.", "structure": {"origin_choice": 2, "cell": {"a": 11.108}, "sites": [["Ba", "8a", 0.125, 0.125, 0.125], ["Sr", "16d", 0.5, 0.5, 0.5], ["O", "8b", 0.375, 0.375, 0.375]], "relaxed_in": "r²SCAN+rVV10", "starting_structure": "a calculated one from the Alexandria database", "slab": {"atoms": 32, "thickness_A": 15.5, "surface_cell": {"a": 7.98, "b": 11.05, "gamma": 90.0}}}, "values": {"surface_energy_J_per_m2": null, "work_function_eV": null}, "ground_state": {"method": "r²SCAN+rVV10", "program": "dft", "energy_above_hull_meV_per_atom": 159, "magnetic_order": "antiferromagnetic"}, "notes_on_the_results": {"notes": ["More than 3.5 Å below the face, neighbouring atoms move 0.7 Å against each other as the slab relaxes, so it may no longer be a piece of this crystal. So its figures are unreliable, and none is given as a value.", "The remaining notes are on the crystal's structure and ground state.", "In its magnetic order, a distortion strains the crystal by up to 1.6% and shifts atoms by up to 0.06 Å, which is averaged out in the structure that is given."], "on_the_method": {"known_error": "None applies, since it gives no value."}}, "run_times": {"this_property": ["The learned potential PET-OMat, first guess at the structure, which DFT may not use (16 atoms): 8 s on 4 vCPUs (Intel Xeon).", "The learned potential PET-OMat, screening and relaxations of candidate slabs, 3 runs (at most 96 atoms): from 57 s (1 face) to 3.8 min (8 faces) on 16 vCPUs, summing to 6.3 min.", "r²SCAN+rVV10 relaxation in a fixed cell, 7 runs (spin-polarised, cell with vacuum): from 5.1 min (32 atoms, 15 k-points, 5 steps) to 12 min (32 atoms, 15 k-points, 8 steps) on 16 vCPUs, summing to 53 min.", "r²SCAN+rVV10 single point, 8 runs: from 28 s (16 atoms, 294 k-points) to 11 min (32 atoms, 28 k-points, spin-polarised, cell with vacuum) on 16 vCPUs (AMD EPYC), summing to 35 min.", "Together these used 25 vCPU-hours.", "These runs were for 4 cuts of its faces together."]}}